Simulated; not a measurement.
{"formula": "Mg3Cu7Si4", "space_group": "C2/m", "property": "Bader charges", "method": {"name": "r²SCAN, with Bader's analysis of the density", "program": "our DFT code", "known_error": "In our tests on over 100 crystals, our DFT code's and VASP's mean charges of an element differed by 0.01 e in the median, and by about 0.3 e at most, in perchlorates, where our DFT code's match a calculation with all the electrons."}, "notes": ["Sites are numbered by element in the order of the structure's list, and are given only where an element's atoms differ by 0.05 e or more.", "A Bader charge is not an oxidation state: in a salt it's usually smaller, and in an alloy it also counts how the atoms share the space.", "Our own script averages the atoms' charges, and gives any maximum of the density on a bond between two like atoms of a non-metal or metalloid to those atoms.", "Electrons between the atoms, as in an electride, count as an atom's unless the density has a maximum there."], "values": {"mean_charges_e": {"Mg": 1.64, "Cu": -0.42, "Si": -0.49}, "charges_of_unlike_sites_e": {"Cu1": -0.51, "Cu2": -0.51, "Cu3": -0.36, "Cu4": -0.35}, "mean_basin_volumes_Å3": {"Mg": 5.9, "Cu": 15.0, "Si": 18.9}}, "structure": {"cell": {"a": 14.394, "b": 3.941, "c": 8.495, "beta": 124.55}, "sites": [["Mg", "2a", 0, 0, 0], ["Mg", "4i", 0.3233, 0, 0.3322], ["Cu", "2c", 0, 0, 0.5], ["Cu", "4i", 0.1349, 0, 0.3956], ["Cu", "4i", 0.3096, 0, 0.9732], ["Cu", "4i", 0.4973, 0, 0.7224], ["Si", "4i", 0.1111, 0, 0.8291], ["Si", "4i", 0.3239, 0, 0.7013]], "relaxed_in": "r²SCAN", "starting_structure": "a calculated one from the Alexandria database"}, "ground_state": {"method": "r²SCAN", "program": "our DFT code", "energy_above_hull_meV_per_atom": 79, "magnetic_order": "none"}, "run_times": {"this_property": ["Our DFT code, r²SCAN single point with Bader charges (14 atoms, 432 k-points): 16 s on 16 vCPUs (AMD EPYC)."]}}